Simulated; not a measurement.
{"formula": "Ni3Zn2", "space_group": "R-3m", "property": "optical response and colour of a metal", "method": {"name": "r²SCAN", "program": "dft", "known_error": "In our tests on 21 metals, its reflectance near 633 nm missed the measured one by 4 percentage points in the median, but by 19 to 28 in copper, TiN and AuAl₂, and in an earlier test by 38 in VN."}, "notes": ["The spectrum is that of independent particles, without local fields or spin–orbit coupling. The free electrons' damping isn't calculated, but taken as 0.1 eV. The transitions between bands are smeared by 0.1 eV, and their lifetimes, which would smooth peaks and dips, are left out.", "A reflectance is a flat surface's at normal incidence, and the colour is that of its mirror reflection in daylight. They and ε are means over polarisations. The film is free-standing and has that mean ε, and the sunlight is AM1.5G. The sphere is far smaller than the wavelength, and a value for a range is a mean over photon energy. The dip is the lowest clear local minimum from 390 to 750 nm, and its place is only rough.", "The lowest plasmon is taken as the first energy at which ε₁ rises through zero with an ε₂ under 2, or under 5 if that zero is sharp. The strongest peak of energy loss can lie far higher. Over 8 eV ε₁ often grazes zero, so the plasmon can be many eV wide, and another zero could have counted. Its energy hasn't been tested against measurement."], "structure": {"cell": {"a": 3.992, "c": 12.348}, "sites": [["Ni", "3a", 0, 0, 0], ["Ni", "6c", 0, 0, 0.2008], ["Zn", "6c", 0, 0, 0.4004]], "relaxed_in": "r²SCAN", "starting_structure": "a calculated one from the Alexandria database"}, "values": {"unscreened_plasma_energy_of_free_electrons_eV": 5.2, "least_unscreened_plasma_energy_over_polarisations_eV": 5.0, "polarisation_of_plasmon_and_onset": "none, as they are those of the mean ε", "lowest_plasmon_eV": 14.14, "interband_onset_eV": null, "reflectance_percent": {"450 nm": 44, "550 nm": 54, "633 nm": 58, "650 nm": 58}, "permittivity_at_633_nm": {"ε1": -5.6, "ε2": 15}, "dip_in_reflectance": {"wavelength_nm": 400, "reflectance_percent": 38}, "interband_ε2": {"0.5 eV": 68, "0.75 eV": 38, "1 eV": 25, "1.25 eV": 21, "1.5 eV": 20, "2 eV": 15, "3 eV": 8.5, "5 eV": 9.0}, "plasmonic_quality_−ε1/ε2_at_633_nm": 0.36, "colour_CIELAB": {"L*": 79, "a*": -1, "b*": 10, "C*": 10}, "sunlight_absorbed_by_an_opaque_piece_percent": 39, "daylight_through_a_10_nm_film_percent": 32, "width_of_hyperbolic_range_eV": 0.0, "absorption_of_a_small_sphere_in_water_um2_per_um3": {"400 to 700 nm": 22, "700 to 1350 nm": 6.1}, "mean_interband_ε2_from_800_to_2500_nm": 31}, "ground_state": {"method": "r²SCAN", "program": "dft", "energy_above_hull_meV_per_atom": 87, "magnetic_order": "none"}, "notes_on_the_results": {"notes": ["The free electrons' plasma energy is 5.20 eV (5.3 across c and 5.0 along c). The mean ε₁ first rises through zero at 2.94 eV, but with an ε₂ of 8.6 that is too damped to count as a plasmon. The lowest zero that is sharp, or has little loss, is the plasmon at 14.14 eV.", "Up to 8 eV, the mean ε₂ of the transitions between bands has a local peak of 11 at 4.8 eV. It is already over 1 at 0.3 eV, the lowest energy that is looked at, so no onset is given. A clear window, in which it stays under 1 just above the plasmon, is looked for only where the plasmon lies under 5 eV.", "At 633 nm, depending on the polarisation, it reflects 59% across c and 55% along c, a contrast of 4 points.", "The absorption of a small sphere of it in water has no strong, clear peak between 0.5 and 5 eV, but rises to 61 μm² per μm³ by 5 eV. The sphere's plasmon needs ε₁ near −3.5 and a small ε₂.", "From 6.84 eV to 7.66 eV, ε₁ is negative for one polarisation and positive for another, and that is the widest of several such stretches. But to count as hyperbolic it has to be larger in size than ε₂ in both, and no such range is 0.05 eV wide. Within that stretch it comes nearest at 7.44 eV, where ε is 0.20 + 4.9i across c and −0.97 + 5.2i along c."]}, "run_times": {"this_property": ["r²SCAN single point with independent-particle optics (5 atoms, 11×11×11 k-mesh, 76 bands, k·p interpolation between the k-points): 55 s on 4 vCPUs (AMD EPYC)."]}}